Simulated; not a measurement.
{"formula": "Tl2RuBr2F4", "space_group": "P-1", "property": "effective masses", "method": {"name": "r²SCAN without spin–orbit coupling or phonons, as the bare bands' conductivity masses, averaged over each edge's carriers at 300 K", "program": "The DFT code and BoltzTraP2 26.3.1"}, "notes": ["A carrier's mass is the harmonic mean over directions.", "The distance to the next band is the least at one k-point, among the states within 0.1 eV of the edge.", "Spin–orbit coupling on its heavy atoms can change the masses markedly.", "The moments are held in their order, which a real crystal may have lost at 300 K. Another order, even of nearly the same energy, can halve or double a heavy mass.", "Values are capped at 50 mₑ. A heavier mass is only rough, and the interpolation's noise can make it far too light.", "The magnetic cell is 4 times as large as the crystal's primitive cell. That folds the bands, so the next band can be the same one, brought from another wavevector.", "The remaining notes are on the crystal's structure and ground state.", "The magnetic orders were compared without spin–orbit coupling, which is strong on Ru, and can change which is lowest.", "r²SCAN can choose the wrong magnetic order, or give one to a crystal that really has none."], "caution": "Some of these results are doubtful; see the notes after them.", "values": {"electron_mass_mₑ": 13, "electron_masses_by_direction_mₑ": {"along [101]": 4.6, "at 20° from [011]": "over 50", "at 17° from [11−1]": "over 50"}, "electron_density_of_states_mass_mₑ": 13, "effective_density_of_conduction_states_at_300_K_per_cm3": 1.2e+21, "distance_to_the_next_conduction_band_of_its_spin_eV": 0.0, "hole_mass_mₑ": 8.7, "hole_masses_by_direction_mₑ": {"at 28° from [110]": 4.3, "at 13° from c": 11, "at 9° from [1−11]": 46}, "hole_density_of_states_mass_mₑ": 7.6, "effective_density_of_valence_states_at_300_K_per_cm3": 5.3e+20, "distance_to_the_next_valence_band_of_its_spin_eV": 0.13}, "structure": {"cell": {"a": 6.309, "b": 6.494, "c": 6.591, "alpha": 92.61, "beta": 115.16, "gamma": 113.99}, "sites": [["Tl", "2i", 0.4924, 0.2811, 0.7281], ["Ru", "1a", 0, 0, 0], ["Br", "2i", 0.0732, 0.7519, 0.7629], ["F", "2i", 0.2533, 0.9807, 0.2757], ["F", "2i", 0.2818, 0.2808, 0.0015]], "relaxed_in": "r²SCAN", "starting_structure": "a calculated one from the Alexandria database"}, "ground_state": {"method": "r²SCAN", "program": "dft", "energy_above_hull_meV_per_atom": 0, "magnetic_order": "antiferromagnetic"}, "notes_on_the_results": {"notes": ["Electrons: 4.59 mₑ along [101], 57 at 20° from [011] and 220 at 17° from [11−1], with a harmonic mean of 12.5. Their density-of-states mass, with all bands and valleys, is 13.3 mₑ. At the edge's own wavevector, the next band of its spin lies 0.03 eV higher. Among the states within 0.1 eV of the edge, that vertical distance falls to zero.", "The gap of these bands, 0.47 eV, is well under HSE06's, 1.70, so their edges may be other states than the real ones, or have other shapes.", "The remaining notes are on the crystal's structure and ground state.", "The crystal's relaxation began in space group I4/mmm with 9 atoms in the primitive cell, and didn't keep that symmetry.", "The ground state's band edges weren't searched for again with spin–orbit coupling, so its gap with that may be too wide.", "Without a U, the gap in r²SCAN of a compound with moments on an open d shell can be several times too narrow."], "on_the_method": {"known_error": "We have no test on magnets or on bands as narrow as its electrons' and holes', whose masses depend strongly on the functional, and whose real carriers often hop as small polarons."}}, "run_times": {"this_property": ["r²SCAN single point with band energies, 5 runs (36 atoms, 48 k-points, spin-polarised): from 75 s (bands at 1 k-point) to 8.4 min (bands at 320 k-points) on 16 vCPUs (Intel Xeon), summing to 20 min.", "BoltzTraP2, band interpolation and Boltzmann transport (36 atoms, 12 bands, 289 irreducible k-points): 5 s on 4 vCPUs (AMD EPYC).", "Together these used 5.5 vCPU-hours."]}}